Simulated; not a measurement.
{"formula": "YbCd6", "space_group": "I23", "property": "sound speeds, the Debye temperature, and rough estimates of the thermal conductivity", "method": {"name": "Christoffel's equation for sound, starting from the crystal as relaxed in r²SCAN+rVV10", "program": "dft", "in_general": "The elastic constants, from strained cells in the ground state's own method, give the speeds and the Debye temperature. Cahill's model gives the conductivity of a glass, and Slack's formula a rough one for the crystal, with no scattering calculated and the anharmonicity guessed from Poisson's ratio. In our test on 51 measured crystals, with r²SCAN's elastic constants, Slack's was typically off by a factor of 2.6, either way. The ground state's own program gives the stresses. Our own scripts fit the elastic constants to them, and apply the published formulas.", "caveats": ["In the real crystal, the Cd₄ tetrahedron at the centre of each cluster takes several orientations at random. Here they all have the same idealised one, with corners on the threefold axes."]}, "caution": "Some of these results are doubtful; see the notes after them.", "structure": {"cell": {"a": 15.476}, "sites": [["Yb", "24f", -0.0018, 0.1878, 0.3004], ["Cd", "24f", -0.0003, 0.239, 0.0928], ["Cd", "8c", 0.4342, 0.4342, 0.4342], ["Cd", "24f", 0.2002, 0.117, 0.3396], ["Cd", "8c", 0.1575, 0.1575, 0.1575], ["Cd", "24f", -0.0012, 0.4041, 0.3443], ["Cd", "12d", 0.4067, 0, 0], ["Cd", "8c", 0.8288, 0.8288, 0.8288], ["Cd", "24f", 0.7993, 0.884, 0.655], ["Cd", "12e", 0.188, 0, 0.5]], "relaxed_in": "r²SCAN+rVV10", "starting_structure": "one of 1971 from the Crystallography Open Database, in which we moved one misplaced Cd site"}, "values": {"longitudinal_sound_speed_of_a_polycrystal_in_km/s": null, "shear_sound_speed_of_a_polycrystal_in_km/s": null, "Debye_mean_of_the_sound_speeds_in_km/s": null, "highest_sound_speed_in_any_direction_in_km/s": null, "lowest_sound_speed_in_any_direction_in_km/s": null, "acoustic_impedance_of_a_polycrystal_in_MRayl": null, "Debye_temperature_from_the_elastic_constants_in_K": null, "least_lattice_thermal_conductivity_at_300_K_by_Cahill's_model_in_W/(m_K)": null, "lattice_thermal_conductivity_at_300_K_by_Slack's_formula_in_W/(m_K)": null}, "notes_on_the_results": {"notes": ["Sound, from the elastic constants by the DFT code's r²SCAN+rVV10: there are no speeds to give.", "Stiffness: a strain of about 2% moves atoms by up to 0.71 Å, too far for the stresses to be taken as linear in it, so there are no reliable elastic constants. The crystal is very soft along that motion, or unstable. Atoms of the site Cd2 move furthest, one of them roughly along [110], under the strain ε₃ = −2%, ε₆ = +3%.", "A linear fit to the stresses all the same gives, in GPa, C₁₁ = 107, C₁₂ = 39.5, C₄₄ = 20.6 (atoms relaxed under strains of about 2%). Hill's mean of those gives a bulk modulus of 62.0 GPa and a shear modulus of 25.2 GPa. These numbers may be far off, and don't count as results."]}, "run_times": {"this_calculation": ["r²SCAN+rVV10 relaxation in a fixed cell for the elastic constants, 2 runs (84 atoms, 4×4×4 k-mesh): 3.6 h (9 steps) and 4.0 h (10 steps) on 32 vCPUs (AMD EPYC)."]}}